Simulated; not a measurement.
{"property": "migration barrier of a dopant or an impurity", "host": "InP", "host_structure": "zinc-blende", "guest": "Co", "defect": "interstitial Co", "charge": 2, "unpaired_electrons": 3, "choice_of_charge": "A rough first look in r²SCAN tried the charges +3, +2, +1 and 0, and set aside +3, for which it had no lowest form that held its carriers. This one was taken as the lowest of the rest over part of the gap. It needn't be the stable one at a given Fermi level.", "definition": "The highest point of the lowest path that was found on which the guest can travel without end in at least one direction, counted from the defect's lowest form (a form is a relaxed local minimum), at a fixed charge and spin. As for diffusion in equilibrium, the path needn't pass through that form, though a guest that starts there has to get out of it first. The guest may take a host atom's site while that atom stays beside it (within 3.3 Å for the lowest form, unless the path has a lower one, and about 4.7 Å on the way, or 0.3 Å more in the larger cell). It leaves out the energy to form the defect, and any trapping at others.", "method": "Plane-wave PAW DFT in our DFT code, on the host's r²SCAN lattice, with the supercell fixed and all atoms free. Forms were relaxed from many starts and joined by climbing-image elastic bands, in r²SCAN at 420 eV, in 64 sites with 2×2×2 k-points. The search then went on from its low forms and hops in 216 sites with one mean-value k-point. In all it took 50 relaxations and 19 bands in r²SCAN. r²SCAN's barrier is from single points on the deciding structures, at 520 eV with 2×2×2 k-points. HSE06's adds to each of those the change from r²SCAN to HSE06 in the 64-site cell, where both relaxed the forms and the bands. HSE06 had no search of its own. The number of unpaired electrons was held, and a path on which it changes could be lower. A charged cell has a uniform background, and no correction, which would nearly cancel in a barrier. There is no zero-point, thermal, spin–orbit or added dispersion term.", "known_errors": "Against measured barriers of interstitials, r²SCAN missed 13 in covalent semiconductors, mostly silicon, by 0.11 eV on average (at worst 0.75 too low); 5 of H, Li and He in TiO₂, SnO₂ and In₂O₃ by 0.42 eV on average (at worst 1.15 too low); and 10 loosely measured ones, most in nitrides, by 0.43 eV on average (at worst 1.15 too low). HSE06 did about as well. None was of a halogen or in HfO₂, ZrO₂ or Al₂O₃, and a measured barrier can include trapping or be along a harder direction. The search can miss a lower form or path. A second one, with other random starts and twice the effort, moved 3 of 97 barriers by over 0.1 eV. VASP, on the same structures, came within 0.02 eV of 18 r²SCAN barriers of closed-shell defects in hosts with a gap, on average, and 0.11 at worst.", "migration_barrier_eV": {"r2SCAN": null, "HSE06": null}, "why_null": {"r2SCAN": "In r²SCAN, at the saddle, holes have spread into the host's valence band, so the defect doesn't hold this charge there.", "HSE06": "In r²SCAN, at the saddle, holes have spread into the host's valence band, so the defect doesn't hold this charge there."}, "path": {"about": "Structures and energies here are r²SCAN's as relaxed, before the final single points, and energies count from form A. A letter stands for all of a form's copies by symmetry, and a hop may be taken either way. Up to five of the lowest forms are listed, with those on the path. Other atoms than those named may lie well off their sites.", "forms": {"A": {"r2SCAN_energy_eV": 0.0, "is": "Co between the sites. Nearest to the guest are 4 P at 2.44 to 2.47 Å."}, "B": {"r2SCAN_energy_eV": 0.79, "is": "Co between the sites. Nearest to the guest are 4 In at 2.70 to 2.76 Å and 6 P at 2.83 to 2.96 Å."}, "C": {"r2SCAN_energy_eV": 1.27, "is": "Co on a site of In, with a displaced In atom 2.8 Å from it. Nearest to the guest are 4 P at 2.31 to 2.47 Å and 1 In at 2.83 Å."}}, "hops": [{"hop": 1, "between": ["A", "B"], "largest_moves": "Co by 2.5 Å", "r2SCAN_energies_along_it_eV": [0.0, 0.09, 0.14, 0.38, 0.82, 0.8, 0.79], "is_the_highest": true, "its_moments_or_occupations_change_on_the_way": true}], "a_sequence_of_hops_that_repeats": [1, 1], "at_the_highest_saddle": "Nearest to the guest are 3 P at 2.48 to 2.68 Å and 3 In at 2.60 to 2.73 Å."}, "r2SCAN_as_relaxed_by_sites_in_the_supercell_eV": {"64": 0.88, "216": 0.82, "64, for the larger cell's form and saddle": 0.88}, "structures": {"about": "The cells are the host's r²SCAN ones. The atoms are those within 4.5 Å of the guest, in Å from it, as r²SCAN relaxed them. The saddle needn't lie beside the lowest form.", "space_group": "F-43m (216)", "conventional_cell_ang": [[5.907, 0.0, 0.0], [0.0, 5.907, 0.0], [0.0, 0.0, 5.907]], "supercell_ang": [[0.0, -17.722, 0.0], [-17.722, 0.0, 0.0], [0.0, 0.0, -17.722]], "lowest_form": ["Co 0.00 0.00 0.00", "P 1.40 -1.40 -1.43", "P -1.43 -1.40 1.40", "P 1.40 1.43 1.40", "P -1.43 1.43 -1.43", "In 3.08 0.01 -0.01", "In -0.01 -3.08 -0.01", "In -0.01 0.01 3.08", "In -0.01 0.01 -3.10", "In -3.10 0.01 -0.01", "In -0.01 3.10 -0.01"], "highest_saddle": ["Co 0.00 0.00 0.00", "P -2.44 -0.38 0.22", "P 0.38 2.45 0.22", "In -1.21 1.21 1.96", "P 0.39 -0.39 -2.63", "In -1.14 -2.08 -1.35", "In 2.08 1.15 -1.34", "In 1.89 -1.88 1.68", "P 0.39 -0.39 3.16", "P 0.40 -3.37 0.22", "P 3.38 -0.39 0.22", "In -3.99 1.08 -1.25", "In -1.07 4.00 -1.25", "In -1.07 1.08 -4.18"]}, "warnings_in_any_run_including_those_set_aside": {"cutoff_below_recommended": "The cutoff of 420 eV is below the recommended 500 eV.", "changed_orbitals": "An atom's p, d or f electrons moved to other orbitals or atoms between two SCF runs.", "neb_electronic_states": "The barrier may be based on energies from two different electronic states.", "neb_end_point": "The last end point is at least 0.745 eV higher than another geometry on the same side of the energy maximum, so the barrier from this end point is underestimated."}, "run_times": ["a first look at one charge, with several r²SCAN relaxations side by side, in our DFT code (65 atoms): 1,935 s on 16 vCPUs (AMD EPYC).", "a stretch of the search, which is many r²SCAN relaxations and elastic bands, in our DFT code, 3 runs (65 atoms): 4,316 to 7,403 s each on 16 vCPUs (AMD EPYC).", "r²SCAN single point, in our DFT code, 4 runs (65 atoms): 72 to 194 s each on 16 vCPUs (AMD EPYC).", "a stretch of the search, which is many r²SCAN relaxations and elastic bands, in our DFT code, 3 runs (217 atoms): 4,621 to 11,312 s each on 32 vCPUs (Intel Xeon).", "r²SCAN single point, at the higher cutoff and on the finer mesh, in our DFT code, 3 runs (217 atoms): 516 to 1,630 s each on 32 vCPUs (AMD EPYC).", "relaxations in r²SCAN and then in HSE06, in our DFT code (65 atoms): 735 s on 16 vCPUs (AMD EPYC).", "relaxations in r²SCAN and then in HSE06, in our DFT code (65 atoms): 526 s on 32 vCPUs (AMD EPYC).", "elastic bands in r²SCAN and then in HSE06, with their ends' relaxations, in our DFT code, 4 runs (65 atoms): 1,549 to 2,779 s each on 32 vCPUs (AMD EPYC, Intel Xeon).", "HSE06 single point, in our DFT code (65 atoms): 715 s on 16 vCPUs (AMD EPYC)."]}